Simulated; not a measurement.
{"formula": "CsNa3Pa4O12", "space_group": "Im-3", "property": "electric field gradients and quadrupole couplings", "method": {"name": "r²SCAN", "program": "dft", "known_error": "In our tests on 74 crystals, 83 quadrupole couplings of various elements lay typically 10% from the measured ones, and within 25% four times in five, though small ones can be far off."}, "notes": ["The gradients are for atoms at rest. Vzz is the tensor's principal value of largest size. A coupling is the size of eQVzz/h, for the isotope's tabulated quadrupole moment Q (Stone, IAEA, INDC(NDS)-0833, 2021). The gradients are calculated with harder PAW data than usual, which can change the gradients at elements other than Pa by about a tenth.", "Spin–orbit coupling is left out, which can move the gradients at and beside Pa. In our tests it moved some heavy elements' by next to nothing, and Bi's in Bi₂Se₃ by over half.", "The remaining notes are on the crystal's structure and ground state.", "Few compounds of Pa have been made, so a missing competing phase is likelier than usual.", "Where empty 5f levels set the gap, that in r²SCAN can be far narrower than a hybrid functional's, and we haven't tested it against measurement.", "With spin–orbit coupling a gap in r²SCAN is usually too narrow, so it needn't be nearer the real one than the gap without."], "values": {"sites": {"Cs": {"Vzz_1e21_V_per_m2": 0.0}, "Na": {"Vzz_1e21_V_per_m2": 1.77, "asymmetry": 0.13, "isotope": "23Na", "quadrupole_coupling_size_MHz": 4.46, "highest_NQR_line_MHz": 2.24}, "Pa": {"Vzz_1e21_V_per_m2": 18.7, "asymmetry": 0.0, "Vzz_axis": "along ⟨111⟩"}, "O": {"Vzz_1e21_V_per_m2": -0.35, "asymmetry": 0.53, "isotope": "17O", "quadrupole_coupling_size_MHz": 0.218, "highest_NQR_line_MHz": 0.062}}}, "structure": {"cell": {"a": 8.497}, "sites": [["Cs", "2a", 0, 0, 0], ["Na", "6b", 0, 0.5, 0.5], ["Pa", "8c", 0.25, 0.25, 0.25], ["O", "24g", 0, 0.2056, 0.2946]], "relaxed_in": "r²SCAN", "starting_structure": "a calculated one from the Alexandria database"}, "ground_state": {"method": "r²SCAN", "program": "dft", "energy_above_hull_meV_per_atom": 28, "magnetic_order": "none"}, "notes_on_the_results": {"notes": ["Among the atoms of Pa, Vzz lies along 4 different directions."]}, "run_times": {"this_property": ["r²SCAN single point with electric field gradients (20 atoms, 5×5×5 k-mesh, 800 eV cutoff): 89 s on 4 vCPUs (Intel Xeon)."]}}